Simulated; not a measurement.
{"formula": "ScOs2", "space_group": "P6_3/mmc", "property": "relaxed structure and ground state", "method": {"name": "AM05", "program": "VASP 6.6.1", "in_general": "The crystal is relaxed with density functional theory in VASP, a plane-wave PAW code, using AM05, a GGA functional, with spin. DFT starts from a learned potential's guess (PET-MAD or PET-OMat) where that lies near the starting structure, and from the starting structure too where the guess goes far. A few collinear magnetic orders are tried wherever a moment survives, and the relaxation keeps the starting symmetry unless such an order lowers it. All this is at 0 K, for perfectly ordered crystals, without zero-point energy, spin–orbit coupling, a Hubbard U or long-range dispersion forces. VASP gives the energies, forces and stresses, and our own optimiser moves the atoms and the cell, with the stress corrected for the finite cutoff."}, "structure": {"cell": {"a": 5.158, "c": 8.433}, "sites": [["Sc", "4f", "1/3", "2/3", 0.0671], ["Os", "2a", 0, 0, 0], ["Os", "6h", 0.8268, 0.6536, 0.25]], "relaxed_in": "AM05", "starting_structure": "a calculated one from the Materials Project", "before_relaxation": {"space_group": "P6_3/mmc", "cell": {"a": 5.177, "c": 8.597}, "sites": [["Sc", "4f", "1/3", "2/3", 0.067], ["Os", "2a", 0, 0, 0], ["Os", "6h", 0.8272, 0.6544, 0.25]]}}, "values": {"volume_Å3_per_atom": 16.19, "density_g_per_cm3": 14.54, "formation_energy_eV_per_atom": -0.323, "band_gap_eV": 0.0, "magnetic_order": "none"}, "notes_on_the_results": {"notes": ["Relaxed ScOs₂: space group P6_3/mmc, 12 atoms in the primitive cell, 16.19 Å³ per atom, 14.54 g/cm³", "Neighbours: Sc has 12 Os (6 at 3.01 and 6 at 3.03 Å) and 4 Sc (1 at 3.08 and 3 at 3.19 Å). Os1 has 6 Os at 2.62 Å and 6 Sc at 3.03 Å [icosahedron]. Os2 has 6 Os (2 at 2.48, 2 at 2.62 and 2 at 2.68 Å) and 6 Sc (4 at 3.01 and 2 at 3.03 Å) [icosahedron].", "Formation energy: −0.323 eV per atom, from hcp Sc (space group P6_3/mmc) and hcp Os (space group P6_3/mmc).", "Magnetism: no moments. No lower state came from starting with parallel or opposed spins.", "Band gap (AM05): none, so it is a metal. The density of states at the Fermi level, averaged over about 0.1 eV, is 0.94 per eV per atom."]}, "run_times": {"this_calculation": ["VASP, AM05 single point, 10 runs (12 atoms): from 48 s (48 k-points, spin-polarised, light settings) to 2.3 min (144 k-points, spin-polarised, light settings) on 16 vCPUs, summing to 16 min.", "The learned potential PET-OMat, finite-difference Hessian to precondition DFT's relaxation, 2 runs (12 atoms): 9 to 11 s each on 4 vCPUs (AMD EPYC).", "VASP, AM05 relaxation, 2 runs (12 atoms, 4 steps): 2.6 min (144 k-points) and 3.8 min (320 k-points) on 16 vCPUs (Intel Xeon).", "VASP, AM05 single point with band energies (12 atoms, 320 k-points, bands at 74 k-points): 3.0 min on 16 vCPUs (AMD EPYC).", "Together these used 6.9 vCPU-hours."]}}